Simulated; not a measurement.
{"material": "YRh₂ on AlGaN₂(0001)", "family": "contacts to nitride semiconductors", "design": {"semiconductor": "AlGaN2", "face": "(0001)", "contact": "YRh2"}, "name": "YRh₂ on AlGaN₂(0001)", "semiconductor": "AlGaN2", "semiconductor_face": "(0001)", "contact": "YRh2", "contact_structure": "relaxed from COD 1537870", "contact_space_group": "Fd-3m", "spin": "none, so any magnetic order is left out", "terminating_element": null, "segregated_element": null, "method": "Periodic cells of alternating semiconductor and contact, each with two interfaces and its own orientation of the contact, which takes the strain. The learned potential PET-MAD chose each cell's endings and arrangement. Our DFT code then relaxed all but the semiconductor's middle in r²SCAN (PAW, 480 eV). A barrier joins r²SCAN's Fermi level to the bulk's HSE06 band edges through the electrostatic potential in that middle, with spin–orbit coupling in the valence edge. It is the named face's, and the interface energy is the mean of that face's and the opposite one's. The interface energy is against the bulk semiconductor and the strained contact, whose strain energy is the learned potential's, at the chemical potentials given, which are in the middle of any range that is left free, and against the pure element for any added atoms. That with no reservoir has each cell at the potentials that favour it least, of those that the two crystals allow with the difference between the two mixed elements held as given. A relaxation has settled once its forces are under 0.12 eV/Å and the next step promises under 0.03 eV, or once they are under 0.35 eV/Å and two steps have gained under 0.03 eV.", "check_against_measurements": {"summary": "This method failed its comparison with measurements on such contacts. Against published electron barriers of 13 contacts on GaN and AlN, it was 1.16 eV off (root mean square), though studies of n-type and p-type layers differ by more than that among themselves. Within one study, the difference between two contacts was 1.00 eV off, which is worse than the 0.42 eV of predicting none. AlGaN₂, BN, most compounds and interface energies are unchecked. That comparison came before the search was made to favour stoichiometric faces, and a rerun of most of its cases was still worse than predicting none. The calculated gaps of GaN and AlN are 3.15 and 5.61 eV, against a measured 3.43 (Liu et al., MRS Proceedings) and 6.02 (Physical Review B 82, 075208, 2010). So these values are this method's, and aren't known to be a real contact's.", "properties": {}}, "notes": ["with one cell, the barrier is that of the arrangement found, and another search could give a different one", "across this face the ordered alloy is a stack of pure planes, and each face is tried with only three of its four endings, so which parent compound's layer the contact meets, and a surplus of up to a plane, needn't be a preference", "on this polar face the barrier is rough, as the potential's slope in the semiconductor's middle is followed in a straight line to the face", "every interface is clean and at 0 K; the search lets the outer 3 to 4 Å of each crystal mix, which for a reactive metal can take up most or all of the contact, as that may be only 11 Å thick", "the search is short and can miss the lowest arrangement, and the barriers have no image lowering or band bending", "the k-mesh is shifted to leave out the zone's centre, so states at a band's very edge aren't sampled; a negative barrier means that the Fermi level lies in the band, and its size is rough", "VASP supplied the band edges' small steps from the k-mesh to the true extrema, and the spin–orbit shift", "the two mixed elements' chemical potentials differ as the energies of formation of AlN and GaN do, or as nearly as the contact allows", "in choosing the cells, any more or less N than a stoichiometric face has was priced at whichever end of the semiconductor's range of chemical potentials favours it least", "AlGaN₂ is an ordered crystal, which stands for the alloy with equal parts", "the search could add or remove outer atoms, so the element that meets the contact needn't be the one that usually ends this face"], "electron_barrier_eV": 1.73, "hole_barrier_eV": 2.45, "hse06_band_gap_eV": 4.18, "interface_energy_J_per_m2": 0.92, "interface_energy_with_no_reservoir_J_per_m2": 1.48, "values_are": "means over the cells", "cells_without_a_result": 0, "barrier_standard_error_eV": 0.27, "barrier_standard_error_is": "from the 0.27 eV by which such a contact's cells usually scatter", "chemical_potentials_against_the_elements_eV": {"Al": -2.6, "Ga": -0.65, "N": -0.65, "Y": -1.18, "Rh": -0.59}, "cells": [{"contact_face": "(111)", "contact_strains_percent": [2.8, 2.8], "area_angstrom2": 25.7, "formula": "Al12Ga14N26Rh11Y7", "electron_barrier_eV": 1.73, "hole_barrier_eV": 2.45, "interface_energy_J_per_m2": 0.92, "rough_electron_barrier_at_the_opposite_face_eV": 0.77, "k_mesh": [6, 6, 1], "largest_force_eV_per_angstrom": 0.103, "relaxation_settled": true, "thickest_mixed_layer_angstrom": 0.0, "contact_atoms": 18, "contact_atoms_over_3.6_angstrom_from_the_semiconductors": 12, "structure_from_the_learned_potential": {"lattice_angstrom": [[0.0, 5.448, 0.0], [-4.718, -2.724, 0.0], [1.377, 0.984, 35.695]], "species": ["Rh", "Rh", "Rh", "Y", "Y", "N", "N", "N", "Ga", "Ga", "Ga", "N", "N", "N", "Al", "Al", "Al", "N", "N", "N", "Ga", "Ga", "Ga", "N", "N", "N", "Al", "Al", "Al", "N", "N", "N", "Ga", "Ga", "Ga", "N", "N", "N", "Al", "Al", "Al", "N", "N", "N", "Ga", "Ga", "Ga", "Al", "N", "N", "N", "Al", "Al", "N", "N", "Ga", "Ga", "Y", "Rh", "Rh", "Rh", "Y", "Rh", "Y", "Rh", "Rh", "Rh", "Y", "Rh", "Y"], "cartesian_positions_angstrom": [[-0.821, -0.397, -14.327], [-0.816, 2.206, -14.324], [-3.077, 0.908, -14.329], [-3.147, -1.816, -12.641], [-0.001, 3.63, -12.104], [-4.666, 2.706, -10.607], [-3.188, -0.04, -10.608], [-1.587, 2.778, -10.606], [-0.034, 1.764, -9.839], [-3.086, 1.812, -9.839], [-1.602, -0.855, -9.838], [-0.008, 1.81, -7.91], [-1.573, -0.898, -7.909], [-3.136, 1.811, -7.909], [0.003, 5.445, -7.307], [-3.15, -0.001, -7.307], [-1.571, 2.728, -7.307], [-3.148, 0.0, -5.437], [0.0, -0.0, -5.437], [-1.574, 2.726, -5.437], [-4.72, -0.908, -4.751], [-1.574, 4.542, -4.751], [-3.146, 1.817, -4.751], [-4.718, -0.908, -2.798], [-1.573, 4.54, -2.798], [-3.145, 1.816, -2.798], [-3.145, 0.0, -2.226], [0.0, 0.0, -2.226], [-1.573, 2.724, -2.226], [-3.145, 0.0, -0.334], [0.0, 0.0, -0.334], [-1.573, 2.724, -0.334], [-4.718, -0.908, 0.334], [-1.573, 4.54, 0.334], [-3.145, 1.816, 0.334], [-4.718, -0.908, 2.3], [-1.573, 4.54, 2.3], [-3.145, 1.816, 2.3], [-3.145, 0.0, 2.872], [0.0, 0.0, 2.872], [-1.573, 2.724, 2.872], [-3.147, 0.004, 4.846], [0.001, -0.001, 4.765], [-1.576, 2.723, 4.766], [-4.758, -0.93, 5.406], [-1.535, 4.518, 5.405], [-3.146, 1.864, 5.418], [-3.146, -0.002, 7.512], [-1.559, 4.527, 7.398], [-0.013, 1.803, 7.399], [-3.147, 1.837, 7.433], [-1.558, 2.728, 8.061], [-0.018, 0.003, 8.064], [-1.479, 2.766, 9.893], [-0.093, 0.041, 9.899], [-0.092, 1.787, 10.829], [-1.47, 4.509, 10.829], [-3.141, 2.011, 11.278], [-3.112, -0.742, 12.668], [-0.76, 3.265, 13.022], [-0.767, 0.594, 13.05], [-3.236, 1.903, 14.552], [-1.797, -0.849, 15.009], [-0.11, 1.89, 15.563], [-2.525, 0.531, 17.169], [-0.176, 4.618, 17.15], [-2.524, 3.25, 17.178], [-0.184, 1.895, 18.745], [-3.346, 1.889, 19.316], [-1.759, -0.831, 19.762]]}, "structure_relaxed_in_r2scan": {"lattice_angstrom": [[0.0, 5.448, 0.0], [-4.718, -2.724, 0.0], [1.404, 1.029, 35.544]], "species": ["Rh", "Rh", "Rh", "Y", "Y", "N", "N", "N", "Ga", "Ga", "Ga", "N", "N", "N", "Al", "Al", "Al", "N", "N", "N", "Ga", "Ga", "Ga", "N", "N", "N", "Al", "Al", "Al", "N", "N", "N", "Ga", "Ga", "Ga", "N", "N", "N", "Al", "Al", "Al", "N", "N", "N", "Ga", "Ga", "Ga", "Al", "N", "N", "N", "Al", "Al", "N", "N", "Ga", "Ga", "Y", "Rh", "Rh", "Rh", "Y", "Rh", "Y", "Rh", "Rh", "Rh", "Y", "Rh", "Y"], "cartesian_positions_angstrom": [[-0.813, -0.41, -14.349], [-0.826, 2.213, -14.339], [-3.083, 0.885, -14.346], [-3.14, -1.823, -12.726], [0.005, 3.632, -12.151], [-4.664, 2.698, -10.568], [-3.194, -0.033, -10.565], [-1.577, 2.783, -10.569], [-0.031, 1.767, -9.841], [-3.087, 1.814, -9.84], [-1.599, -0.856, -9.842], [-0.008, 1.811, -7.887], [-1.573, -0.899, -7.887], [-3.137, 1.812, -7.886], [0.003, 5.445, -7.311], [-3.149, -0.001, -7.311], [-1.571, 2.728, -7.311], [-3.148, -0.001, -5.423], [0.002, -0.002, -5.423], [-1.572, 2.727, -5.423], [-4.719, -0.909, -4.755], [-1.573, 4.542, -4.755], [-3.144, 1.815, -4.755], [-4.718, -0.908, -2.798], [-1.573, 4.54, -2.798], [-3.145, 1.816, -2.798], [-3.145, 0.0, -2.226], [0.0, 0.0, -2.226], [-1.573, 2.724, -2.226], [-3.145, 0.0, -0.334], [0.0, 0.0, -0.334], [-1.573, 2.724, -0.334], [-4.718, -0.908, 0.334], [-1.573, 4.54, 0.334], [-3.145, 1.816, 0.334], [-4.718, -0.908, 2.3], [-1.573, 4.54, 2.3], [-3.145, 1.816, 2.3], [-3.145, 0.0, 2.872], [0.0, 0.0, 2.872], [-1.573, 2.724, 2.872], [-3.146, 0.006, 4.758], [0.002, -0.002, 4.762], [-1.576, 2.723, 4.762], [-4.716, -0.907, 5.426], [-1.575, 4.542, 5.428], [-3.146, 1.817, 5.446], [-3.148, -0.008, 7.953], [-1.58, 4.548, 7.38], [0.006, 1.821, 7.378], [-3.144, 1.815, 7.424], [-1.555, 2.738, 7.989], [-0.015, 0.012, 7.993], [-1.468, 2.804, 9.83], [-0.09, 0.081, 9.837], [0.037, 1.875, 10.649], [-1.586, 4.59, 10.645], [-3.136, 1.935, 11.052], [-3.095, -0.723, 12.637], [-0.748, 3.323, 12.871], [-0.758, 0.641, 12.902], [-3.232, 1.951, 14.35], [-1.741, -0.8, 14.9], [-0.092, 1.944, 15.381], [-2.503, 0.586, 16.999], [-0.143, 4.665, 16.994], [-2.508, 3.286, 17.014], [-0.169, 1.924, 18.574], [-3.318, 1.915, 19.138], [-1.743, -0.802, 19.562]]}}], "notes_on_the_results": {"notes": ["the search could add or remove atoms at the chemical potentials given, as if from a reservoir, and the interface energy includes what that gained; had the two crystals been their only source, with pure elements left over or the alloy's proportions shifted, the same cells would give 1.48 J/m², or less if those elements reacted in turn"]}, "run_times": ["structure search with the learned potential PET-MAD (70 atoms): 387 s on 16 vCPUs (AMD EPYC).", "r²SCAN relaxation in our DFT code (70 atoms): 203 s on 16 vCPUs (AMD EPYC).", "r²SCAN single point in our DFT code (70 atoms): 224 s on 16 vCPUs (Intel Xeon)."]}